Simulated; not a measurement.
{"formula": "USnN", "space_group": "P4/nmm", "property": "relaxed structure and formation energy", "method": {"name": "r²SCAN", "program": "dft", "known_error": "On compounds of Pa to Cm in our tests, with or without rVV10, it missed over 50 measured formation enthalpies by 0.07 to 0.08 eV per atom and 147 volumes by 2.2% on average. Its competing phases and elements may have used any of our builds. Put on one zero, their energies agreed within 0.13 meV per atom in nine of ten, but about one magnetic run in fifty ended in another state."}, "notes": ["A learned potential took the relaxation's first steps, and DFT finished it. No distortion of lower symmetry was looked for, except any that an order of spins or orbitals brings, so the crystal may be unstable against one.", "The values with spin–orbit coupling rest on a further run, with no atom moved and the spins started along c. All the others leave it out. With Pa to Cm we haven't tested the coupling's effect on the formation energy against measurement, and it can differ much between functionals and between programs.", "The hull is built from a list of measured and predicted phases of these elements, in the same method. Most of those were relaxed by a learned potential and then loosely by DFT, which in a few left the potential's cell as it was.", "In our tests the cohesive energies of Th to Cm missed by up to 1 eV per atom.", "The states at the Fermi level are averaged over about 0.1 eV.", "The formation energy is relative to α-U, grey Sn and N₂ molecules.", "Our list of phases has no other structure of this formula, so none was compared.", "A partly filled 5f shell has several states in r²SCAN, and a calculation can end in one that is up to 0.1 eV per atom above the lowest, with another gap and another ranking of the magnetic orders. In our tests, r²SCAN's volumes for metals with moments on uranium ran from 4% too small to 7% too large. In our tests against measurement, r²SCAN bound U₂N₃ too strongly, by 0.12 to 0.15 eV per atom, though it had UN's formation energy right.", "The moments on uranium are the spins alone, without the orbital moment, which opposes the spin and is usually as large or larger. The real moments on uranium, and their order, may be quite different, and in many such metals they vanish.", "Uranium has no stable isotope, so this crystal is radioactive.", "DFT can miss strong correlation in the 5f bands of uranium, so the real states at the Fermi level may be quite different.", "r²SCAN can give a metal moments that are too large, or that the real one lacks, and can choose the wrong order."], "values": {"formation_energy_eV_per_atom": -1.103, "energy_above_hull_meV_per_atom": 0, "cohesive_energy_eV_per_atom": 5.61, "band_gap_eV": 0.0, "states_at_fermi_level_per_eV_per_atom": 0.54, "unenhanced_sommerfeld_coefficient_mJ_per_K2_per_mol_of_atoms": 1.28, "density_g_per_cm3": 9.98, "volume_Å3_per_atom": 20.56, "magnetic_order": "ferromagnetic", "kind_of_order_is_decided_in_this_method": true, "net_moment_μB_per_formula_unit": 1.87, "formation_energy_with_spin_orbit_eV_per_atom": -1.139, "band_gap_with_spin_orbit_eV": 0.0, "states_at_fermi_level_with_spin_orbit_per_eV_per_atom": 0.61, "dimensions_of_bonding": 3, "is_polar": false, "nearest_neighbours_Å": {"U–N": 2.27, "Sn–Sn": 3.08}, "neighbours": {"U": "4 N at 2.27 Å, 5 Sn (1 at 3.45 and 4 at 3.56 Å) and 4 U at 3.56 Å", "Sn": "4 Sn at 3.08 Å and 5 U (1 at 3.45 and 4 at 3.56 Å)", "N": "4 U at 2.27 Å [NU₄ tetrahedron, angles 104 to 122°]"}, "lowest_mixture_of_other_formulas": [{"formula": "U2SnN2", "space_group": "I4/mmm", "share_of_atoms": 0.833, "formation_energy_eV_per_atom": -1.315, "structure_is_by_analogy": true}, {"formula": "Sn", "share_of_atoms": 0.167}], "energy_above_that_mixture_meV_per_atom": -7}, "structure": {"origin_choice": 2, "cell": {"a": 3.969, "c": 7.832}, "sites": [["U", "2c", 0.25, 0.25, 0.1403], ["Sn", "2c", 0.25, 0.25, 0.5811], ["N", "2a", 0.75, 0.25, 0]], "relaxed_in": "r²SCAN", "before_relaxation": {"source": "a guess, made by putting other elements into another crystal's structure, and relaxing or resizing it with learned potentials", "space_group": "P4/nmm", "origin_choice": 2, "cell": {"a": 3.947, "c": 7.862}, "sites": [["U", "2c", 0.25, 0.25, 0.1421], ["Sn", "2c", 0.25, 0.25, 0.5802], ["N", "2a", 0.75, 0.25, 0]]}}, "notes_on_the_results": {"notes": ["Through its 4 N, U shares edges with 4 U, and corners with 4 U (U–N–U 122°). That count leaves out Sn.", "The relaxed crystal is itself among the listed phases, one built by analogy with a form of ThSnN."]}, "run_times": {"relaxation_and_ground_state": ["The learned potential PET-OMat, first guess at the structure, which DFT may not use (6 atoms): 6 s on 4 vCPUs (AMD EPYC).", "r²SCAN single point, 2 runs (spin-polarised): 25 s (6 atoms, 72 k-points) and 44 s (12 atoms, 196 k-points, light settings) on 4 vCPUs (Intel Xeon).", "r²SCAN relaxation, 3 runs (spin-polarised): from 51 s (6 atoms, 384 k-points, 6 steps) to 74 s (6 atoms, 810 k-points, 5 steps) on 16 vCPUs (Intel Xeon), summing to 3.2 min.", "r²SCAN single point, 9 runs: from 9 s (6 atoms, 294 k-points, light settings) to 44 s (6 atoms, 810 k-points, spin-polarised) on 4 vCPUs (Intel Xeon), summing to 3.4 min.", "r²SCAN single point, 3 runs (spin-polarised): from 17 s (12 atoms, 192 k-points, light settings) to 43 s (24 atoms, 96 k-points, light settings) on 16 vCPUs (Intel Xeon), summing to 85 s.", "r²SCAN single point with band energies (6 atoms, 810 k-points, bands at 186 k-points, spin-polarised): 21 s on 16 vCPUs (Intel Xeon).", "r²SCAN single point with density of states (6 atoms, 144 k-points, 1,152-point k-mesh for the density of states, spin-polarised): 28 s on 4 vCPUs (Intel Xeon).", "r²SCAN+SOC single point with density of states (6 atoms, 144 k-points, 1,152-point k-mesh for the density of states): 25 s on 16 vCPUs (Intel Xeon).", "Together these used 1.8 vCPU-hours."]}}